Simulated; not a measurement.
{"formula": "Mn2VF6", "space_group": "P4_2/mnm", "property": "magnetic ground state among collinear orders", "method": {"name": "r²SCAN+U (U = 1.7 eV on Mn and 1 eV on V)", "program": "dft", "known_error": "On oxides and halides with a U in our tests, it told rightly whether a magnet has a net moment or is an antiferromagnet in 158 of 184, missed measured ordered moments by 0.3 μB on average, and gave an order to 10 of 11 that really have none."}, "notes": ["The moments are spins alone, and a site's is that within a sphere whose radius is about 0.4 of its atom's shortest bond.", "A label such as F1 counts that element's sites, in the structure's order.", "In our tests on five chlorides and bromides, the gap in r²SCAN with a U was up to 1.5 eV too narrow. We have tested no fluoride, whose gap may be several eV too narrow."], "caution": "Some of these results are doubtful; see the notes after them.", "structure": {"cell": {"a": 4.859, "c": 9.897}, "sites": [["Mn", "4e", 0, 0, 0.3339], ["V", "2a", 0, 0, 0], ["F", "4f", 0.3031, 0.3031, 0], ["F", "8j", 0.3069, 0.3069, 0.3355]], "relaxed_in": "r²SCAN+U (U = 1.7 eV on Mn and 1 eV on V)", "starting_structure": "a calculated one from the Alexandria database"}, "values": {"magnetic_order": "antiferromagnetic", "kind_of_order_is_decided_in_this_method": true, "net_moment_μB_per_formula_unit": 0.0, "site_moments_μB": {"Mn": [4.26, -4.26], "V": [2.28, -2.28], "F1": [0.04, -0.04]}, "list_of_orders": [{"order": "the ground state's order (spins opposed in none of the Mn–Mn pairs at 3.29 Å, none of the Mn–V pairs at 3.30 Å, all at 3.81 Å and all of the V–V pairs at 6.02 Å)", "energy_meV_per_magnetic_atom": -11.7}, {"order": "spins opposed in none of the Mn–Mn pairs at 3.29 Å, half of the Mn–V pairs at 3.30 Å, half at 3.81 Å and none of the V–V pairs at 6.02 Å", "energy_meV_per_magnetic_atom": -8.2}, {"order": "spins opposed in all of the Mn–Mn pairs at 3.29 Å, half of the Mn–V pairs at 3.30 Å, half at 3.81 Å and none of the V–V pairs at 6.02 Å", "energy_meV_per_magnetic_atom": -7.5}, {"order": "Mn opposed to V (spins opposed in none of the Mn–Mn pairs at 3.29 Å, all of the Mn–V pairs at 3.30 Å, all at 3.81 Å and none of the V–V pairs at 6.02 Å)", "energy_meV_per_magnetic_atom": -5.1}, {"order": "parallel spins", "energy_meV_per_magnetic_atom": 0}]}, "ground_state": {"method": "r²SCAN+U", "program": "dft", "energy_above_hull_meV_per_atom": 2}, "notes_on_the_results": {"notes": ["By their coarse meshes of k-points, the list's energies can be several meV off.", "Spins are parallel out to 3.30 Å, and opposed in all of the Mn–V pairs at 3.81 Å and in all of the Mn–Mn pairs at 3.82 Å. The spins form alternating (100) layers, 2.4 Å apart.", "This is the lowest state found from 21 collinear starts. The list's distances and energies, per Mn or V atom, are from rougher runs with fewer k-points, on the structure relaxed from parallel spins. With the full k-points, and relaxed only where that promised a gain, this state lies 11.7 meV per Mn or V atom below parallel spins. The list leaves out further states, from −7.5 up."]}}